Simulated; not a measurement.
{"material": "amorphous Hf₅₀Zr₃₆Mg₁₄ oxide", "family": "amorphous high-κ oxides", "design": {"base": "Hf", "second": "Mg", "second_percent": 14, "third": "Zr", "third_percent": 36, "fourth": null, "fourth_percent": 0, "nitrogen": 0}, "nominal_atomic_percent": {"Hf": 17.48, "Mg": 4.9, "O": 65.03, "Zr": 12.59}, "method": "One cell of this glass, which learned potentials quenched from the melt and DFT then relaxed. One cell's values scatter about the glass's. Springs kept the hot anions from pairing. So fast a quench leaves more disorder than a real glass has, and the composition may really crystallise or unmix. VASP then calculated the cells in r²SCAN+rVV10 at one k-point, without spin. A cell counts as relaxed if no force is over 0.15 eV/Å. A learned potential proposes how the ions follow a strain or a field, and directions in which it slides are pinned. That can leave one cell's modulus a fifth too high. The moduli are Voigt's averages, an upper bound. Neighbours are counted within 1.32 times the cation's usual distance to its three nearest anions, and their means are over the cations. The mean bond length averages each kind of bond's median. The formation energy is from the elements' crystals and molecules, whose runs had their own cutoff and k-meshes, with no correction. The electrons' responses are plain r²SCAN's. The spectrum is of independent electrons on a finer mesh, with the empty bands raised by HSE06's shift. Tauc's line is fitted where α is 30,000 to 200,000 per cm, and no gap is given where it ends well below the cells' lowest transitions. The index is at 633 nm, from ε∞ in a finite field, with that spectrum's dispersion.", "check_against_measurements": {"summary": "Against measurements on dense films and bulk glasses of oxides and oxynitrides, this method's mean error, and its root-mean-square error in a change, were: density 1% low and 5% (45 cases); Young's modulus 18% low and 21% (29 cases); index 1% high and 3% (34 cases); dielectric constant κ 3% low and 37% (76 cases); Tauc gap 13% low and 23% (31 cases, and 1 with no value). Over amorphous materials of all sorts, they were 1% high and 2% for 50 bond lengths, and 1% high and 13% for 53 coordination numbers. No formation energy or thermal conductivity was compared.", "properties": {"density": {"bar": "met", "least_change_taken_as_resolved": "12%"}, "Young's modulus": {"bar": "missed, with an error in a change of 21% (23% among films), against a bar of 11% and 64% for predicting no change", "least_change_taken_as_resolved": "26%"}, "refractive index": {"bar": "missed, with an error in a change of 4.1% among films, against a bar of 3.5% and 19% for predicting no change", "least_change_taken_as_resolved": "7%"}, "dielectric constant κ": {"bar": "missed, with an error in a change of 37% (45% among films), against a bar of 15% and 90% for predicting no change", "least_change_taken_as_resolved": "57%"}, "Tauc gap": {"bar": "missed, with an error in a change of 23%, against a bar of 9% and 39% for predicting no change", "least_change_taken_as_resolved": "26%"}, "mean bond length": {"bar": "missed, with an error in a change of 2.7% among films, against a bar of 2% and 22% for predicting no change", "least_change_taken_as_resolved": "4%"}, "mean coordination number": {"bar": "missed, with an error in a change of 13% (15% among films), against a bar of 10% and 69% for predicting no change", "least_change_taken_as_resolved": "17%"}}}, "known_limit": "In the comparison with measurements, five of nine films with much La or Zr had a calculated κ of 1.6 to 1.8 times the measured one, though two of LaLuO₃ had a third too little. So a rise in κ that comes from adding either may not be real.", "atoms_in_the_cell": {"Hf": 18, "Mg": 5, "O": 67, "Zr": 13}, "density_g_per_cm3": 7.572, "youngs_modulus_gpa": 128.756, "mean_coordination": 6.361, "mean_bond_length_angstrom": 2.115, "formation_energy_ev_per_atom": -3.62, "static_dielectric_constant": 20.881, "refractive_index": 2.119, "tauc_gap_ev": 5.381, "bulk_modulus_gpa": 106.342, "shear_modulus_gpa": 49.59, "electronic_dielectric_constant": 4.35, "hse06_gap_between_levels_at_gamma_ev": 5.398, "failures": [], "structure_from_the_learned_potential": {"cubic_cell_side_angstrom": 10.719, "positions_angstrom": {"Hf": [[4.26, 9.518, 0.776], [8.836, 6.677, 0.945], [3.29, 10.231, 4.524], [7.15, 3.488, 2.783], [3.903, 5.612, 8.836], [5.778, 1.467, 5.291], [10.483, 4.023, 2.572], [1.409, 7.467, 9.683], [7.455, 9.547, 6.624], [4.518, 7.557, 3.65], [9.073, 3.95, 9.666], [3.549, 1.823, 7.629], [2.243, 6.823, 6.093], [1.771, 1.251, 1.673], [7.912, 6.571, 4.214], [9.938, 6.773, 6.974], [3.173, 4.5, 3.016], [9.811, 9.069, 4.222]], "Mg": [[5.92, 3.423, 8.719], [8.81, 1.335, 4.235], [9.36, 4.212, 5.666], [9.061, 9.307, 9.523], [1.634, 4.217, 0.264]], "O": [[5.839, 6.374, 4.631], [4.052, 3.957, 4.665], [0.374, 3.948, 9.583], [5.583, 10.563, 6.849], [2.586, 8.386, 0.379], [8.942, 2.547, 2.619], [2.834, 10.594, 7.917], [3.75, 1.201, 5.654], [2.911, 3.115, 1.359], [8.592, 8.167, 7.691], [5.319, 10.288, 4.168], [5.253, 2.784, 6.906], [4.053, 6.287, 2.091], [6.125, 8.066, 7.412], [0.215, 8.889, 8.921], [7.175, 5.657, 2.224], [9.721, 3.516, 7.591], [2.515, 5.812, 10.265], [0.226, 1.006, 3.222], [9.572, 4.782, 0.908], [5.121, 1.718, 9.44], [9.603, 10.11, 6.027], [3.332, 0.594, 0.58], [7.539, 8.725, 4.729], [9.04, 1.975, 10.458], [1.426, 3.541, 3.763], [10.651, 0.846, 8.145], [5.859, 5.207, 7.9], [5.706, 0.321, 1.188], [8.972, 4.78, 3.77], [5.088, 9.541, 9.723], [9.677, 7.249, 4.977], [0.43, 2.68, 1.208], [1.344, 5.349, 2.039], [9.12, 5.824, 8.654], [3.633, 8.37, 5.504], [5.679, 8.466, 2.1], [5.27, 6.777, 9.912], [8.772, 7.709, 2.644], [1.761, 2.401, 6.754], [2.992, 3.611, 8.578], [7.991, 7.822, 10.29], [3.555, 5.474, 6.776], [7.632, 0.923, 5.875], [6.74, 3.496, 4.828], [7.406, 5.251, 10.334], [8.133, 5.757, 6.164], [3.258, 8.995, 2.806], [6.764, 2.615, 0.814], [5.131, 3.897, 2.205], [0.527, 10.709, 0.766], [0.694, 8.567, 3.207], [9.98, 2.29, 5.434], [1.486, 10.527, 5.401], [2.687, 6.458, 4.085], [1.04, 6.202, 8.077], [7.997, 10.687, 8.445], [0.779, 8.147, 6.403], [8.756, 10.465, 3.083], [0.453, 5.228, 6.0], [0.122, 7.264, 0.579], [8.184, 10.389, 0.526], [4.838, 4.202, 10.274], [2.805, 1.085, 3.365], [3.098, 7.632, 8.212], [7.649, 2.641, 8.623], [6.707, 1.483, 3.405]], "Zr": [[0.846, 10.048, 7.33], [7.217, 6.726, 8.687], [9.643, 0.904, 1.37], [6.774, 10.149, 2.69], [4.703, 2.309, 0.677], [4.49, 9.166, 7.919], [7.187, 1.039, 10.086], [9.05, 1.573, 7.334], [5.43, 4.725, 5.885], [1.044, 4.081, 7.727], [1.254, 1.818, 4.815], [5.646, 5.581, 0.788], [1.717, 7.425, 2.07]]}}, "structure_relaxed_by_dft": {"cubic_cell_side_angstrom": 10.704, "positions_angstrom": {"Hf": [[4.286, 9.503, 0.77], [8.846, 6.677, 0.942], [3.273, 10.204, 4.513], [7.138, 3.481, 2.774], [3.894, 5.597, 8.84], [5.749, 1.476, 5.275], [10.465, 4.014, 2.581], [1.421, 7.472, 9.658], [7.434, 9.533, 6.59], [4.525, 7.547, 3.65], [9.041, 3.942, 9.66], [3.546, 1.817, 7.633], [2.259, 6.812, 6.097], [1.773, 1.259, 1.679], [7.903, 6.572, 4.21], [9.939, 6.793, 6.992], [3.179, 4.488, 3.024], [9.841, 9.059, 4.203]], "Mg": [[5.896, 3.411, 8.708], [8.81, 1.334, 4.229], [9.329, 4.215, 5.678], [9.018, 9.292, 9.496], [1.611, 4.218, 0.277]], "O": [[5.834, 6.352, 4.613], [4.059, 3.917, 4.666], [0.363, 3.952, 9.573], [5.57, 10.563, 6.829], [2.612, 8.381, 0.354], [8.925, 2.54, 2.616], [2.812, 10.572, 7.902], [3.723, 1.185, 5.659], [2.904, 3.117, 1.358], [8.552, 8.159, 7.675], [5.297, 10.288, 4.166], [5.236, 2.786, 6.896], [4.032, 6.289, 2.078], [6.103, 8.054, 7.383], [0.169, 8.825, 8.86], [7.18, 5.667, 2.221], [9.683, 3.506, 7.589], [2.499, 5.81, 10.266], [0.23, 1.007, 3.214], [9.558, 4.775, 0.918], [5.08, 1.715, 9.41], [9.576, 10.088, 6.024], [3.345, 0.591, 0.609], [7.492, 8.725, 4.686], [9.018, 1.973, 10.438], [1.436, 3.523, 3.749], [10.609, 0.834, 8.151], [5.85, 5.196, 7.901], [5.733, 0.32, 1.159], [8.973, 4.784, 3.779], [5.085, 9.547, 9.689], [9.632, 7.277, 5.013], [0.422, 2.677, 1.209], [1.343, 5.338, 2.05], [9.124, 5.828, 8.653], [3.637, 8.358, 5.504], [5.684, 8.449, 2.095], [5.259, 6.781, 9.905], [8.809, 7.697, 2.653], [1.741, 2.373, 6.771], [2.984, 3.611, 8.566], [7.974, 7.802, 10.279], [3.564, 5.458, 6.769], [7.613, 0.929, 5.848], [6.742, 3.495, 4.82], [7.401, 5.235, 10.314], [8.099, 5.756, 6.174], [3.273, 8.986, 2.791], [6.752, 2.631, 0.809], [5.127, 3.904, 2.205], [0.541, 10.688, 0.756], [0.741, 8.511, 3.22], [9.972, 2.293, 5.426], [1.458, 10.502, 5.373], [2.722, 6.423, 4.097], [1.064, 6.194, 8.054], [7.956, 10.668, 8.42], [0.796, 8.138, 6.372], [8.753, 10.447, 3.082], [0.423, 5.223, 5.999], [0.142, 7.258, 0.572], [8.197, 10.358, 0.503], [4.822, 4.203, 10.258], [2.802, 1.085, 3.373], [3.099, 7.612, 8.197], [7.618, 2.634, 8.616], [6.682, 1.487, 3.385]], "Zr": [[0.828, 10.038, 7.311], [7.206, 6.712, 8.655], [9.64, 0.899, 1.359], [6.77, 10.135, 2.711], [4.694, 2.307, 0.674], [4.478, 9.16, 7.884], [7.164, 1.022, 10.078], [9.014, 1.565, 7.328], [5.432, 4.72, 5.885], [1.027, 4.069, 7.717], [1.264, 1.822, 4.827], [5.647, 5.585, 0.788], [1.758, 7.394, 2.039]]}}, "run_times": ["melt and quench on the learned potential PET-MAD-S 1.6 (with VASP's single points, to correct its pressure), 6 runs (97 to 103 atoms): 5,997 to 11,158 s each on 4 vCPUs (AMD EPYC).", "r²SCAN+rVV10 relaxation in VASP, 6 runs (97 to 103 atoms): 343 to 648 s each on 16 vCPUs (AMD EPYC).", "r²SCAN response to a field in VASP, 4 runs (103 atoms): 1,834 to 3,038 s each on 16 vCPUs (AMD EPYC).", "r²SCAN+rVV10 force constants in VASP, 4 runs (103 atoms): 743 to 3,502 s each on 16 vCPUs (AMD EPYC).", "r²SCAN+rVV10 elastic constants in VASP, 6 runs (97 to 103 atoms): 1,014 to 1,824 s each on 16 vCPUs (AMD EPYC).", "HSE06 levels in VASP, 4 runs (103 atoms): 287 to 367 s each on 16 vCPUs (AMD EPYC).", "r²SCAN optical spectrum in VASP, 4 runs (103 atoms): 700 to 1,117 s each on 16 vCPUs (AMD EPYC)."]}